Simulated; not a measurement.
{"formula": "HfO2", "space_group": "Pca2_1", "property": "point defect", "of": {"defect": "Co on Hf's site"}, "method": {"name": "DD-RSH-CAM supercell at one k-point, with the atoms relaxed from where r²SCAN left them after a search in PBEsol, and corrected for its size, with r²SCAN's changes of energy in a larger supercell of 192 atoms", "program": "VASP 6.6.1, with our DFT code for the band gap and the permittivities, and pydefect 0.10.1 for the correction", "known_error": "Only four levels of V to Ni in semiconductors were checked, which were 0.5 eV from measured ones on average and up to 1.2; those tests had no larger supercell and no relaxation in the hybrid. This method failed a later check on 3d metals on a host atom's site, though it would have passed without the cases in Ge. It missed 4 of 13 measured levels, and we allowed at most a fifth. With each missed one put at a band edge, it was off by 27% of the gap on average, and a guess of mid-gap by 28%. That leaves out 32 more, which it hadn't settled or hadn't been run for. Of the 8 in hosts other than Ge it missed 1, and was off by 19%, against that guess's 23%."}, "notes": ["Charges from +3 to −3 were calculated, in a supercell of 96 atoms whose images lie 10.5 Å apart. There, at one mean-value k-point, away from Γ, VASP relaxed 84 defect structures with PBEsol, and then, with r²SCAN, the best at each charge that the defect held. A relaxation stops, often at its first step in the second functional, once it is predicted to gain under 4 meV more in the first or 8 meV in the second, and that gain is counted. One that runs out of steps may have up to 50 meV left. The size correction (after Kumagai and Oba) uses a static permittivity of 19 to 24 by axis.", "The remaining notes are on the crystal's structure and ground state.", "The gap in r²SCAN is typically 20 to 30% too narrow, by our tests."], "caution": "Some of these results are doubtful; see the notes after them.", "structure": {"cell": {"a": 5.247, "b": 5.031, "c": 5.06}, "sites": [["Hf", "4a", 0.0325, 0.233, 0], ["O", "4a", 0.133, 0.43, 0.3602], ["O", "4a", 0.2321, 0.9611, 0.7499]], "relaxed_in": "r²SCAN", "starting_structure": "a calculated one from the Materials Project"}, "values": {"stable_charges": null, "transition_levels": null}, "ground_state": {"method": "r²SCAN", "program": "our DFT code", "energy_above_hull_meV_per_atom": 20, "magnetic_order": "none"}, "notes_on_the_results": {"notes": ["VASP then relaxed the perfect cell and eight of the defect's structures in DD-RSH-CAM, on the same lattice. The perfect cell's atoms moved by up to 0.05 Å, which gained 0.15 eV, and the defect's structures were given the same moves beforehand. The valence-band top is the perfect cell's highest level, moved by r²SCAN's step from its k-point to the true top. The gap of 7.19 eV is DD-RSH-CAM's by our DFT code on r²SCAN's structure, plus the 0.07 eV by which relaxing widened it at the cell's k-point. These values leave out spin–orbit coupling, which narrows the ground state's gap by 0.05 eV. DD-RSH-CAM's share of exact exchange falls from 100% at short range to 21% at long range, which is the inverse of the crystal's electronic permittivity, and is half way between at 0.3 Å. Where a band edge is made of d levels whose shell isn't full, DD-RSH-CAM's gap can be far too wide: by 1 to 3 eV in the monoxides from MnO to NiO (Liu et al., 2020, J. Phys.: Condens. Matter 32, 015502). In our tests it is 0.7 eV too wide in TiO₂, whose shell is empty, and in LiCoO₂, whose cobalt has no moment, it is 6.5 eV where HSE06 gives 4.2.", "With r²SCAN, VASP also relaxed the states that are stable or nearly so in a larger supercell, of 192 atoms whose images lie 14.3 Å apart, and corrected them likewise. That changed their energies by +0.03 eV at +3, +0.04 eV at +2, +0.04 eV at +1, +0.01 eV at 0, +0.01 eV at −1, +0.04 eV at −2 and +0.04 eV at −3. DD-RSH-CAM wasn't run in that cell, and its energies at those charges are given the same changes.", "Its levels in DD-RSH-CAM aren't settled, since not every run finished soundly.", "Counting from the valence-band top, the study from r²SCAN's energies, in HSE06's gap of 6.1 eV, has (+3/+2) at 0.06 eV; (+2/+1) at 0.74 eV; (+1/0) at 1.04 eV; (0/−1) at 1.39 eV; (−1/−2) at 2.27 eV; (−2/−3) at 5.08 eV. That puts (+3/+2) 6.02 eV, (+2/+1) 5.34 eV, (+1/0) 5.04 eV, (0/−1) 4.69 eV, (−1/−2) 3.81 eV and (−2/−3) 1.01 eV below HSE06's conduction-band bottom.", "These further numbers aren't settled. By DD-RSH-CAM's own states, at 0, −1, −2 and −3, (0/−1) lies 0.82 eV above the valence-band top, (−1/−2) lies 2.39 eV above the valence-band top and (−2/−3) lies 0.01 eV below the conduction-band bottom.", "This defect has settled charges or levels only in r²SCAN, so no other functional confirms them.", "Across a series of dopants on Hf's site in this crystal, r²SCAN, HSE06 and DD-RSH-CAM mostly agree on the trend of the levels that all three give as values. Among 10 dopants, 29 pairs of those levels have the same charges and lie at least 5% of the gap apart in some functional, and all three put 26 of these pairs in the same order. That leaves out any level that one of them doesn't settle, on which they may agree less. On whether a dopant can turn positive, negative, both or neither anywhere in the gap, they agree for 10 of the 10 whose stable charges all three give.", "The remaining notes are on the crystal's structure and ground state.", "The crystal lies 20 meV per atom above another structure of this formula, a measured one (COD 1528988) in space group P2_1/c."]}, "run_times": {"this_property": ["Our DFT code, r²SCAN DFPT permittivity and Born charges with their ground state (12 atoms, 96 k-points, further k-points of its own for the field's response): 10 s on 16 vCPUs (AMD EPYC).", "Our DFT code, RPA@r²SCAN dielectric matrix at one q-point with its ground state (12 atoms, 4 k-points, 1,199 empty bands, 150 eV screening cutoff): 20 s on 16 vCPUs (AMD EPYC).", "Our DFT code, DD-RSH-CAM single point (12 atoms, 36 k-points): 30 s on 16 vCPUs (AMD EPYC).", "Our DFT code, DD-RSH-CAM's screened stand-in single point with band energies (12 atoms, 36 k-points, bands at 10 k-points): 87 s on 16 vCPUs (AMD EPYC).", "Our DFT code, r²SCAN single point (12 atoms, 96 k-points): 13 s on 4 vCPUs (AMD EPYC).", "Our DFT code, HSE06 single point with band energies (12 atoms, 36 k-points, bands at 10 k-points): 60 s on 16 vCPUs (AMD EPYC).", "Our DFT code, r²SCAN single point with band energies (12 atoms, 128 k-points, bands at 4 k-points): 17 s on 4 vCPUs (AMD EPYC).", "Our DFT code, r²SCAN DFPT Γ-point phonons, permittivity and Born charges with their ground state (12 atoms, 96 k-points, further k-points of its own for the field's response): 32 s on 16 vCPUs (AMD EPYC).", "pydefect, finite-size charge corrections, 99 runs: 2 to 3 s each on 4 vCPUs, summing to 4.2 min.", "Its runs, timed or not, include those on the perfect crystal, and the semilocal search for the defect's structures."]}}